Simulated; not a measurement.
{"formula": "PbTcO4Br", "space_group": "C2/m", "property": "band gap", "method": {"name": "HSE06, without phonons or spin–orbit coupling, but for the values that name the coupling", "program": "dft", "known_error": "In our tests on 25 oxides of early transition metals to which it gave 2 to 4 eV, HSE06 missed the measured gap, mostly an edge of absorption, by 0.4 eV on average, and was usually too wide."}, "notes": ["The change that spin–orbit coupling makes to the gap is from HSE06 made self-consistent with it.", "In our tests on five halides of Tl or Pb, HSE06's gap with the coupling was 0.4 to 1.0 eV narrower than the measured one.", "Coordinates of k are in the reciprocal axes of the conventional cell."], "values": {"band_gap_eV": 2.67, "gap_type": "indirect", "valence_top_at": "zone-boundary point k = (1, 0, 0)", "conduction_bottom_at": "zone-boundary point k = (1, 0, −0.5)", "least_direct_gap_eV": 2.76, "least_direct_gap_at": "zone-boundary point k = (1, 0, 0)", "band_gap_with_spin_orbit_eV": 2.61, "least_direct_gap_with_spin_orbit_eV": 2.69}, "structure": {"cell": {"a": 10.79, "b": 7.715, "c": 7.261, "beta": 104.55}, "sites": [["Pb", "4i", 0.2057, 0, 0.1272], ["Tc", "4i", 0.3657, 0, 0.7338], ["O", "4i", 0.28, 0, 0.5018], ["O", "4i", 0.4755, 0, 0.2562], ["O", "8j", 0.1714, 0.3216, 0.1461], ["Br", "4i", 0.0273, 0, 0.7515]], "relaxed_in": "r²SCAN+rVV10", "starting_structure": "a calculated one from the Alexandria database"}, "ground_state": {"method": "r²SCAN+rVV10", "program": "dft", "energy_above_hull_meV_per_atom": 30, "band_gap_eV": 2.05, "band_gap_with_spin_orbit_eV": 2.02, "magnetic_order": "none"}, "run_times": {"this_property": ["HSE06 single point with band energies, 2 runs (14 atoms): 15 s (18 k-points, bands at 3 k-points) and 19 s (30 k-points, bands at 5 k-points) on 16 vCPUs (Intel Xeon).", "HSE06+SOC single point with band energies (14 atoms, 18 k-points, bands at 3 k-points): 81 s on 16 vCPUs (Intel Xeon).", "Together these used 31 vCPU-minutes."]}}